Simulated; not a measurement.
{"formula": "Eu5Nb4O15", "space_group": "P-3m1", "property": "plasma frequency and Fermi velocity", "method": {"name": "r²SCAN", "program": "The DFT code and BoltzTraP2 26.3.1", "known_error": "In our tests on 28 metals, its plasma frequencies missed the measured ones by 13% in the median and were mostly too high, most of all in the magnets Fe and FeSn, at 1.7 and 2.6 times the measured."}, "notes": ["BoltzTraP2 interpolated the bands from 202 irreducible k-points. The sums over the Fermi surface are at 300 K, without spin–orbit coupling. The plasma frequency is Drude's, unscreened. All electrons are taken to have one mean free path λ, which isn't calculated. Correlations that make electrons heavier are left out.", "r²SCAN puts europium's filled 4f states too high, so the real crystal may be a semiconductor, with no Fermi surface.", "These are the figures of the magnetic order that is given, and can change much with that order.", "The remaining notes are on the crystal's structure and ground state.", "r²SCAN can make the volume of a compound of divalent Eu 5% too small.", "r²SCAN can choose the wrong magnetic order in a metal."], "caution": "The crystal's structure or ground state is in some doubt; see the notes after the results.", "values": {"plasma_frequency_eV": 0.6, "rms_fermi_velocity_1e5_m_per_s": 0.8, "resistivity_times_mean_free_path_1e-16_ohm_m2": 181, "lowest_plasma_frequency_eV": 0.28, "highest_plasma_frequency_eV": 0.71, "resistivity_times_mean_free_path_along_best_axis_1e-16_ohm_m2": 132, "resistivity_times_mean_free_path_along_worst_axis_1e-16_ohm_m2": 717, "spin_polarisation_of_current_percent": 65}, "structure": {"cell": {"a": 5.639, "c": 11.418}, "sites": [["Eu", "1a", 0, 0, 0], ["Eu", "2d", "1/3", "2/3", 0.2238], ["Eu", "2d", "1/3", "2/3", 0.5614], ["Nb", "2c", 0, 0, 0.32], ["Nb", "2d", "1/3", "2/3", 0.8954], ["O", "3e", 0.5, 0, 0], ["O", "6i", 0.1641, 0.8359, 0.8037], ["O", "6i", 0.1709, 0.8291, 0.3942]], "relaxed_in": "r²SCAN", "starting_structure": "a calculated one from the Materials Project"}, "ground_state": {"method": "r²SCAN", "program": "dft", "energy_above_hull_meV_per_atom": 16, "magnetic_order": "ferrimagnetic", "kind_of_order_is_decided_in_this_method": false}, "notes_on_the_results": {"notes": ["The plasma frequency is 0.71 eV in the ab plane and 0.28 along c, with a root mean square of 0.60.", "The resistivity times λ is 132 × 10⁻¹⁶ Ω m² in the ab plane and 717 along c, with a harmonic mean of 181.", "The mean plasma frequency is 0.55 eV for the majority spin and 0.25 eV for the minority spin, which add in squares. In these sums the two spins have 0.24 and 0.05 states per eV and atom, with root-mean-square velocities of 0.79 and 0.81 × 10⁵ m/s. With one relaxation time, the current's spin polarisation is 65%, in favour of the majority spin.", "The remaining notes are on the crystal's structure and ground state.", "The magnetic order is undecided, since the lowest states are too close to rank with confidence.", "r²SCAN puts europium's filled 4f states too high, which often closes a gap, and then makes its magnetic order unreliable. In that functional the crystal's electrons nearly fill whole bands, so the real one may well be a semiconductor."]}, "run_times": {"this_property": ["r²SCAN single point with band energies, 5 runs (24 atoms, 450 k-points, spin-polarised): from 42 s (bands at 31 k-points) to 1.8 min (bands at 320 k-points) on 16 vCPUs (AMD EPYC), summing to 6.5 min.", "BoltzTraP2, band interpolation and Boltzmann transport, 3 runs (24 atoms, 41 bands): from 7 s (31 irreducible k-points) to 8 s (202 irreducible k-points) on 4 vCPUs (AMD EPYC), summing to 23 s.", "Together these used 1.8 vCPU-hours."]}}